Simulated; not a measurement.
{"formula": "C15H14N2OS2", "space_group": "P-1", "property": "spin–orbit splittings at the band edges", "method": {"name": "r²SCAN with spin–orbit coupling", "program": "dft", "known_error": "In our tests on 11 semiconductors with no atom heavier than tellurium, r²SCAN's split-off energies were typically 5% under the measured ones (in Carrier and Wei, arXiv:cond-mat/0403409), while its gaps are usually too narrow, and its spin splittings have had only one test against measurement (Sakano et al., arXiv:1205.3005)."}, "notes": ["The bands, and so the gap, were made self-consistent with spin–orbit coupling, with no atom moved.", "The crystal has an inversion, which with time reversal keeps every level twofold, so no band's spins are split.", "Coordinates of k are in the reciprocal axes of the conventional cell.", "The remaining notes are on the crystal's structure and ground state.", "In a crystal of molecules, the gap in r²SCAN+rVV10 was typically 35 to 45% narrower than by G₀W₀ in our tests."], "structure": {"cell": {"a": 5.794, "b": 9.259, "c": 13.062, "alpha": 95.84, "beta": 91.79, "gamma": 91.66}, "sites": [["C", "2i", 0.0115, 0.2516, 0.0981], ["C", "2i", 0.0382, 0.0864, 0.7165], ["C", "2i", 0.0689, 0.5465, 0.1648], ["C", "2i", 0.1107, 0.5338, 0.7989], ["C", "2i", 0.1029, 0.8108, 0.4684], ["C", "2i", 0.1176, 0.2267, 0.5739], ["C", "2i", 0.1407, 0.6816, 0.8323], ["C", "2i", 0.1646, 0.3845, 0.4045], ["C", "2i", 0.1862, 0.1744, 0.667], ["C", "2i", 0.1823, 0.95, 0.3259], ["C", "2i", 0.1917, 0.3326, 0.062], ["C", "2i", 0.2204, 0.4796, 0.0955], ["C", "2i", 0.2504, 0.8985, 0.418], ["C", "2i", 0.3242, 0.7638, 0.7848], ["C", "2i", 0.4145, 0.0184, 0.1833], ["H", "2i", 0.0054, 0.8638, 0.9263], ["H", "2i", 0.0073, 0.4418, 0.4235], ["H", "2i", 0.0915, 0.049, 0.7891], ["H", "2i", 0.0921, 0.6612, 0.1898], ["H", "2i", 0.1217, 0.289, 0.3507], ["H", "2i", 0.1639, 0.7711, 0.5391], ["H", "2i", 0.2279, 0.4843, 0.7435], ["H", "2i", 0.2842, 0.4554, 0.3687], ["H", "2i", 0.3087, 0.28, 0.0078], ["H", "2i", 0.356, 0.2044, 0.7015], ["H", "2i", 0.3605, 0.5436, 0.0675], ["H", "2i", 0.3842, 0.8974, 0.9213], ["H", "2i", 0.4236, 0.9237, 0.4495], ["H", "2i", 0.4208, 0.1276, 0.3231], ["O", "2i", 0.382, 0.729, 0.6961], ["N", "2i", 0.3397, 0.0413, 0.2792], ["N", "2i", 0.4229, 0.8822, 0.845], ["S", "2i", 0.3184, 0.3366, 0.5171], ["S", "2i", 0.3293, 0.8777, 0.0981]], "relaxed_in": "r²SCAN+rVV10", "starting_structure": "a measured one from the Crystallography Open Database"}, "values": {"r²SCAN_gap_without_the_coupling_eV": 2.23, "r²SCAN_gap_with_the_coupling_eV": 2.23, "valence_top_at": "near k = (0.46, 0.42, −0.12)", "conduction_bottom_at": "zone-boundary point k = (0.5, 0, −0.5)", "valence_spin_splitting_meV": 0, "valence_spin_splitting_coefficient_α_eV_Å": 0, "conduction_spin_splitting_meV": 0, "conduction_spin_splitting_coefficient_α_eV_Å": 0}, "ground_state": {"method": "r²SCAN+rVV10", "program": "dft", "energy_above_hull_meV_per_atom": 176, "magnetic_order": "none"}, "notes_on_the_results": {"notes": ["Without the coupling, neither edge is a threefold level that lies clear of the other bands, so no split-off energy is given.", "The remaining notes are on the crystal's structure and ground state.", "Its volume ends 7% smaller than in the measured structure from which it began. The calculation leaves out thermal and zero-point expansion."]}, "run_times": {"this_property": ["r²SCAN single point, 2 runs (68 atoms): 5 s (16 k-points) and 43 s (60 k-points) on 16 vCPUs.", "r²SCAN single point with band energies, 3 runs (68 atoms, 16 k-points): from 12 s (bands at 47 k-points) to 37 s (bands at 45 k-points) on 16 vCPUs, summing to 68 s.", "r²SCAN+SOC single point with band energies (68 atoms, 16 k-points, with a search for the band edges over many further k-points): 17 s on 16 vCPUs (AMD EPYC).", "Together these used 35 vCPU-minutes."]}}